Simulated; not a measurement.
{"formula": "Rb2BaFeO4", "space_group": "I-4", "property": "magnetic ground state among collinear orders", "method": {"name": "r²SCAN+U (U = 2.5 eV on Fe)", "program": "dft", "known_error": "On oxides and halides with a U in our tests, it told rightly whether a magnet has a net moment or is an antiferromagnet in 158 of 184, missed measured ordered moments by 0.3 μB on average, and gave an order to 10 of 11 that really have none. Its competing phases and elements may have used any of our builds. Put on one zero, their energies agreed within 0.13 meV per atom in nine of ten, but about one magnetic run in fifty ended in another state."}, "notes": ["The moments are spins alone, and a site's is that within a sphere whose radius is about 0.4 of its atom's shortest bond.", "In our tests on oxides, the gap in r²SCAN with a U missed measured ones by 0.5 eV on average, and was about as often too wide as too narrow."], "caution": "Some of these results are doubtful; see the notes after them.", "structure": {"cell": {"a": 6.383, "c": 7.731}, "sites": [["Rb", "2a", 0, 0, 0], ["Rb", "2c", 0, 0.5, 0.25], ["Ba", "2b", 0, 0, 0.5], ["Fe", "2d", 0, 0.5, 0.75], ["O", "8g", 0.17, 0.3005, 0.6629]], "relaxed_in": "r²SCAN+U (U = 2.5 eV on Fe)", "starting_structure": "a calculated one from the Alexandria database"}, "values": {"magnetic_order": "antiferromagnetic", "kind_of_order_is_decided_in_this_method": true, "net_moment_μB_per_formula_unit": 0.0, "site_moments_μB": {"Fe": [3.07, -3.07], "O": [0.1, -0.1]}, "list_of_orders": [{"order": "the ground state's order (spins opposed in half of the Fe–Fe pairs at 5.94 Å and half at 6.38 Å)", "energy_meV_per_magnetic_atom": -1.4}, {"order": "spins opposed in all of the Fe–Fe pairs at 5.94 Å and none at 6.38 Å", "energy_meV_per_magnetic_atom": -1.1}, {"order": "spins opposed in half of the Fe–Fe pairs at 5.94 Å and all at 6.38 Å", "energy_meV_per_magnetic_atom": -1.1}, {"order": "parallel spins", "energy_meV_per_magnetic_atom": 0}]}, "ground_state": {"method": "r²SCAN+U", "program": "dft", "energy_above_hull_meV_per_atom": 68}, "notes_on_the_results": {"notes": ["By their coarse meshes of k-points, the list's energies can be several meV off.", "Spins are opposed in half of the Fe–Fe pairs at 5.94 Å and in half at 6.38 Å. The spins form alternating (101) layers, 4.9 Å apart.", "This is the lowest state found from five collinear starts. The list's distances and energies, per Fe, are from rougher runs with fewer k-points, on the structure relaxed from parallel spins. With the full k-points, and relaxed only where that promised a gain, this state lies 1.4 meV per Fe below parallel spins. Relaxing this order promised next to no gain, so its structure is the one to which the parallel start relaxed. The list leaves out the state without moments, which lies at +2052.", "The electrons with a U may settle in several states, and this is the lowest that a search found in this cell."]}}